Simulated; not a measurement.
{"formula": "C17H13BrClNO", "space_group": "P-1", "property": "refractive index and optical absorption", "method": {"name": "r²SCAN+rVV10 by independent particles, moved to HSE06's gap, without excitons, local fields, phonons or spin–orbit coupling", "program": "dft", "known_error": "In our tests on three crystals of molecules or rare-gas atoms the refractive index was 6 to 9% too high, partly because their relaxed cells are denser than the measured ones."}, "notes": ["Local fields, which are strong in a molecule or a molecular ion, would lower the index most along its bonds, and can halve the birefringence, though they hardly changed a carbonate's.", "The onsets rest on HSE06's gap, which is too narrow in such crystals, and leave out excitons, which lower a real edge and so take back much of that error, or reverse it. In our two tests, that gap lay 0.3 and 0.4 eV above the measured edge of absorption.", "Coordinates of k are in the reciprocal axes of the conventional cell.", "The remaining notes are on the crystal's structure and ground state.", "In a crystal of molecules, the gap in r²SCAN+rVV10 was typically 35 to 45% narrower than by G₀W₀ in our tests."], "values": {"refractive_index_at_long_wavelengths": 1.89, "electronic_permittivity": 3.59, "refractive_index_at_589_nm": 1.97, "refractive_index_at_589_nm_by_polarisation": {"at 35° from a": 1.76, "at 22° from c": 1.91, "at 37° from b": 2.21}, "birefringence_at_long_wavelengths": 0.38, "birefringence_at_589_nm": 0.449, "abbe_number": 15, "onset_of_direct_absorption_at_1_per_μm_eV": 3.65, "onset_above_band_gap_eV": 0.12, "onset_of_direct_absorption_at_10_per_μm_eV": 3.68, "direct_absorption_at_589_nm_per_μm": 0, "efficiency_of_an_ideal_solar_cell_0.5_μm_thick_by_direct_absorption_percent": 0.7}, "structure": {"cell": {"a": 4.718, "b": 10.707, "c": 14.693, "alpha": 110.24, "beta": 97.51, "gamma": 94.37}, "sites": [["C", "2i", 0.0235, 0.1819, 0.0103], ["C", "2i", 0.0385, 0.4492, 0.1289], ["C", "2i", 0.0697, 0.2259, 0.4517], ["C", "2i", 0.0705, 0.3924, 0.3763], ["C", "2i", 0.1223, 0.6497, 0.8508], ["C", "2i", 0.1261, 0.7838, 0.9111], ["C", "2i", 0.1776, 0.6746, 0.6905], ["C", "2i", 0.1808, 0.2831, 0.9916], ["C", "2i", 0.1849, 0.8454, 0.6135], ["C", "2i", 0.1912, 0.4163, 0.0508], ["C", "2i", 0.1957, 0.3418, 0.4467], ["C", "2i", 0.2937, 0.6166, 0.7667], ["C", "2i", 0.3103, 0.7959, 0.6865], ["C", "2i", 0.3145, 0.9651, 0.6079], ["C", "2i", 0.3111, 0.0127, 0.2562], ["C", "2i", 0.4356, 0.1286, 0.2493], ["C", "2i", 0.4405, 0.9667, 0.328], ["H", "2i", 0.0149, 0.0782, 0.9628], ["H", "2i", 0.0486, 0.5543, 0.1738], ["H", "2i", 0.0447, 0.5461, 0.3422], ["H", "2i", 0.1656, 0.1872, 0.506], ["H", "2i", 0.1131, 0.958, 0.2083], ["H", "2i", 0.2498, 0.8626, 0.8966], ["H", "2i", 0.218, 1.0011, 0.5522], ["H", "2i", 0.3125, 0.495, 0.036], ["H", "2i", 0.3435, 0.427, 0.7682], ["H", "2i", 0.33, 0.163, 0.1941], ["H", "2i", 0.3929, 0.3962, 0.4956], ["H", "2i", 0.4272, 0.4534, 0.6714], ["H", "2i", 0.5169, 0.662, 0.7982], ["O", "2i", 0.2013, 0.5094, 0.3761], ["N", "2i", 0.2815, 0.4701, 0.7184], ["Br", "2i", 0.2653, 0.8053, 0.3361], ["Cl", "2i", 0.3613, 0.2415, 0.8914]], "relaxed_in": "r²SCAN+rVV10", "starting_structure": "a measured one from the Crystallography Open Database"}, "ground_state": {"method": "r²SCAN+rVV10", "program": "dft", "energy_above_hull_meV_per_atom": 227, "magnetic_order": "none"}, "notes_on_the_results": {"notes": ["Every transition is moved up by 0.70 eV, which makes the least direct gap 3.65 eV, as in HSE06. The band gap in HSE06 is 3.53 eV, and without phonons nothing is absorbed between the two.", "The transition across r²SCAN+rVV10's least direct gap, at the zone-boundary point k = (0.5, −0.5, 0), is weak: its Kane energy 2|p|²/m is 0.56 eV, as a mean over polarisations. The first transition at that point whose mean Kane energy is 1 eV or more lies 0.71 eV higher. But absorption is strong just above that gap, so the transition across the least direct gap doesn't describe the edge.", "Some polarisation reaches 1 per μm at 3.65 eV, and at 3.77 eV all of them do, a spread of 0.12 eV. The first polarisation lies at 40° from c and the last at 36° from a, 89° apart.", "Up to 11 eV, the mean ε₂, smoothed by 0.1 eV, has 5 peaks, of which the lowest in energy and the most prominent are 2.0 at 3.8 eV, 6.3 at 4.8 eV, 3.8 at 5.6 eV and 1.6 at 8.6 eV."]}, "run_times": {"this_property": ["HSE06 single point with band energies (68 atoms, 16 k-points, bands at 5 k-points): 27 s on 32 vCPUs (AMD EPYC).", "r²SCAN+rVV10 single point with independent-particle optics (68 atoms, 32 k-points, 271 bands, k·p interpolation between the k-points): 83 s on 16 vCPUs (Intel Xeon).", "r²SCAN+rVV10 single point with independent-particle optics (68 atoms, 32 k-points, 1 k-point for the optics, 96 empty bands): 52 s on 16 vCPUs (Intel Xeon).", "Together these used 50 vCPU-minutes."]}}